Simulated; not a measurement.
{"formula": "AlCrWO6", "space_group": "P-31c", "property": "a calculation that gave no result", "of": {"calculation": "magnetocrystalline anisotropy", "settings": {"functional": "r2SCAN", "self-consistent": false}}, "method": {"name": "magnetocrystalline anisotropy, for the crystal as relaxed in r²SCAN+U (U = 1 eV on Cr and 3 eV on W)", "program": "dft"}, "notes": ["The remaining notes are on the crystal's structure and ground state.", "In our tests on oxides, the gap in r²SCAN with a U missed measured ones by 0.5 eV on average, and was about as often too wide as too narrow.", "r²SCAN+U can choose the wrong magnetic order, or give one to a crystal that really has none."], "structure": {"cell": {"a": 4.891, "c": 8.639}, "sites": [["Al", "2c", "1/3", "2/3", 0.25], ["Cr", "2b", 0, 0, 0], ["W", "2d", "2/3", "1/3", 0.25], ["O", "12i", 0.0027, 0.3442, 0.1313]], "relaxed_in": "r²SCAN+U (U = 1 eV on Cr and 3 eV on W)", "starting_structure": "a calculated one from the Alexandria database"}, "ground_state": {"method": "r²SCAN+U", "program": "dft", "energy_above_hull_meV_per_atom": 91, "magnetic_order": "antiferromagnetic"}, "notes_on_the_results": {"notes": ["The anisotropy is not settled, since spin–orbit coupling cants the spins or mixes the levels too strongly for second variation to hold. Second variation gives K = 81.66 MJ/m³, which isn't given as a value. Spin–orbit coupling is added to the collinear state by second variation. In r²SCAN the spin moments within atomic spheres are Cr ±2.45 μB. This calculation leaves out the U, so its moments and gap differ from the ground state's. Without spin–orbit coupling, and on a rough k-mesh, the gap is about 2.0 eV. The finest k-mesh has 360 points, with 195 empty bands and a smearing of 0.05 eV."]}, "run_times": {"this_calculation": ["r²SCAN single point with force-theorem magnetic anisotropy, 2 runs (36 atoms, 45 k-points, spin-polarised): 59 s and 5.0 min (360-point k-mesh for the non-self-consistent bands) on 16 vCPUs (AMD EPYC).", "pymatgen, Ewald sums of magnetic dipoles: 1 s on 4 vCPUs (AMD EPYC).", "Together these used 95 vCPU-minutes."]}}